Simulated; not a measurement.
{"formula": "In3Ga11", "space_group": "Immm", "property": "Bader charges", "method": {"name": "r²SCAN, with Bader's analysis of the density", "program": "our DFT code", "known_error": "In our tests on over 100 crystals, our DFT code's and VASP's mean charges of an element differed by 0.01 e in the median, and by about 0.3 e at most, in perchlorates, where our DFT code's match a calculation with all the electrons."}, "notes": ["Sites are numbered by element in the order of the structure's list, and are given only where an element's atoms differ by 0.05 e or more.", "A Bader charge is not an oxidation state: in a salt it's usually smaller, and in an alloy it also counts how the atoms share the space.", "Our own script averages the atoms' charges, and gives any maximum of the density on a bond between two like atoms of a non-metal or metalloid to those atoms.", "Electrons between the atoms, as in an electride, count as an atom's unless the density has a maximum there."], "caution": "The crystal's structure or ground state is in some doubt; see the notes after the results.", "values": {"mean_charges_e": {"In": 0.31, "Ga": -0.08}, "charges_of_unlike_sites_e": {"In1": 0.26, "In2": 0.33, "Ga1": -0.16, "Ga2": 0.01, "Ga3": -0.07, "Ga4": -0.13}, "mean_basin_volumes_Å3": {"In": 23.4, "Ga": 19.2}}, "structure": {"cell": {"a": 4.836, "b": 8.982, "c": 12.975}, "sites": [["In", "2a", 0, 0, 0], ["In", "4i", 0, 0, 0.2737], ["Ga", "2d", 0.5, 0, 0.5], ["Ga", "4h", 0, 0.1536, 0.5], ["Ga", "8l", 0, 0.2892, 0.1454], ["Ga", "8l", 0, 0.357, 0.3528]], "relaxed_in": "r²SCAN", "starting_structure": "a calculated one from the Alexandria database"}, "ground_state": {"method": "r²SCAN", "program": "our DFT code", "energy_above_hull_meV_per_atom": 95, "magnetic_order": "none"}, "notes_on_the_results": {"notes": ["The remaining notes are on the crystal's structure and ground state.", "Started from a learned potential's guess instead, DFT relaxes the crystal into another form, with space group Immm and 19.99 Å³ per atom, which is 15 meV per atom lower, and which the energy above the hull doesn't count.", "Another structure of this formula, one from Alexandria in space group Immm too but with its atoms arranged differently, lies 7 meV per atom below the crystal."]}, "run_times": {"this_property": ["Our DFT code, r²SCAN single point with Bader charges (14 atoms, 320 k-points): 18 s on 16 vCPUs (AMD EPYC)."]}}